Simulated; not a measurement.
{"formula": "Ta3Fe", "space_group": "P4/mmm", "property": "electric field gradients and quadrupole couplings", "method": {"name": "r²SCAN", "program": "dft", "known_error": "In our tests on 74 crystals, none a known magnet or with a U, 83 quadrupole couplings lay typically 10% from the measured ones, but small ones can be far off, and in four salts with nearly degenerate d orbitals Fe's Mössbauer splittings were mostly 1.6 to 3 times too large."}, "notes": ["The gradients are for atoms at rest. Vzz is the tensor's principal value of largest size. A coupling is the size of eQVzz/h, for the isotope's tabulated quadrupole moment Q (Stone, IAEA, INDC(NDS)-0833, 2021). A site's number counts its element's sites in the structure's order.", "Spin–orbit coupling is left out, which can move the gradients at and beside Ta. In our tests it moved some heavy elements' by next to nothing, and Bi's in Bi₂Se₃ by over half.", "The gradients are those of the magnetic state, whose order, uneven filling of the orbitals or slight distortion can give a site a gradient or an asymmetry that the structure's symmetry forbids. Where it makes a site's atoms differ, the largest is given. An NQR line leaves out the hyperfine field of that order, which would split it.", "The remaining notes are on the crystal's structure and ground state.", "r²SCAN puts the magnetic metals Cr, Fe and Co too low in energy beside many of their compounds, so one that has been made can seem unstable, most of all where that element is among its competing phases.", "r²SCAN can give a metal moments that are too large, or that the real one lacks, and can choose the wrong order."], "caution": "Some of these results are doubtful; see the notes after them.", "values": {"sites": {"Ta1": {"Vzz_1e21_V_per_m2": 12.8, "asymmetry": 0.0, "Vzz_axis": "along c", "isotope": "181Ta", "quadrupole_coupling_size_MHz": 983, "highest_NQR_line_MHz": 211}, "Ta2": {"Vzz_1e21_V_per_m2": 6.88, "asymmetry": 0.0, "Vzz_axis": "along c (towards a neighbouring Ta)", "isotope": "181Ta", "quadrupole_coupling_size_MHz": 528, "highest_NQR_line_MHz": 113}, "Fe": {"Vzz_1e21_V_per_m2": -4.02, "asymmetry": 0.0}}}, "structure": {"cell": {"a": 3.167, "c": 6.493}, "sites": [["Ta", "1a", 0, 0, 0], ["Ta", "2h", 0.5, 0.5, 0.268], ["Fe", "1b", 0, 0, 0.5]], "relaxed_in": "r²SCAN", "starting_structure": "a calculated one from the Alexandria database"}, "ground_state": {"method": "r²SCAN", "program": "dft", "energy_above_hull_meV_per_atom": 44, "magnetic_order": "antiferromagnetic"}, "notes_on_the_results": {"notes": ["By Löwdin's projections, Ta1's d orbitals hold 4.16 electrons, and dxy + dx²−y² − (dxz + dyz)/2 − dz² is −0.03, with z along the axis of Vzz; Ta2's d orbitals hold 4.11 electrons, and dxy + dx²−y² − (dxz + dyz)/2 − dz² is +0.01, with z along the axis of Vzz. These counts move charge from anions to cations, so they compare only between sites with like neighbours, and to about 0.03 electron. A positive imbalance makes Vzz more positive, but uneven p orbitals, which aren't counted, often outweigh it.", "At Fe, a coarser mesh of k-points may change the gradient by up to a quarter, or by 0.04 × 10²¹ V/m² where it is small.", "The remaining notes are on the crystal's structure and ground state.", "Learned potentials relaxed some other structures of this formula and put them higher, and DFT didn't calculate them, so one may still be lower."]}, "run_times": {"this_property": ["r²SCAN single point with electric field gradients, 2 runs (8 atoms, spin-polarised): 18 s (1,452 k-points) and 33 s (3,240 k-points) on 16 vCPUs (AMD EPYC).", "r²SCAN single point (8 atoms, 1,734 k-points, spin-polarised): 26 s on 16 vCPUs (AMD EPYC).", "Together these used 21 vCPU-minutes."]}}